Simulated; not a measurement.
{"formula": "AgBi5Te8", "space_group": "F-43m", "property": "surface energy and band edges", "of": {"face": "(1 1 0)", "termination": "half a plane of Bi2Te4, with AgBi3Te4 at 2.16 Å beneath it as cut"}, "method": {"name": "r²SCAN+rVV10 on a slab", "program": "dft"}, "notes": ["The cut leaves half of one plane on each side, and a face that ends in a whole plane can have very different values.", "The cut breaks 6.9 Bi–Te (2.98 to 3.17 Å) and 1.7 Ag–Te (2.82 Å) bonds per nm², for the two new faces together.", "The slab is bare and stoichiometric. A learned potential (PET-OMat) chose its cut and starting positions, from which r²SCAN+rVV10 relaxed it.", "The values leave out spin–orbit coupling.", "The remaining notes are on the crystal's structure and ground state.", "The ground state's two gaps alone don't show whether spin–orbit coupling has inverted the bands.", "r²SCAN+rVV10 puts Cu's and Ag's filled d levels too high, so such a compound's gap is typically 0.6 to 1.1 eV too narrow, and can close.", "With spin–orbit coupling a gap in r²SCAN+rVV10 is usually too narrow, unless the bands are inverted, so it needn't be nearer the real one than the gap without."], "caution": "Some of these results are doubtful; see the notes after them.", "values": {"surface_energy_J_per_m2": null, "ionisation_energy_eV": null, "electron_affinity_eV": null}, "structure": {"cell": {"a": 12.811}, "sites": [["Ag", "4a", 0, 0, 0], ["Bi", "4c", 0.25, 0.25, 0.25], ["Bi", "16e", 0.6308, 0.6308, 0.6308], ["Te", "16e", 0.3843, 0.3843, 0.3843], ["Te", "16e", 0.8728, 0.8728, 0.8728]], "relaxed_in": "r²SCAN+rVV10", "starting_structure": "a calculated one from the Alexandria database", "slab": {"atoms": 42, "thickness_A": 13.6, "surface_cell": {"a": 9.06, "b": 12.81, "gamma": 90.0}}}, "ground_state": {"method": "r²SCAN+rVV10", "program": "dft", "energy_above_hull_meV_per_atom": 90, "magnetic_order": "none"}, "notes_on_the_results": {"notes": ["More than 3.5 Å below the face, neighbouring atoms move 0.5 Å against each other as the slab relaxes, so it may no longer be a piece of this crystal. So its figures are unreliable, and none is given as a value."], "on_the_method": {"known_error": "None applies, since it gives no value."}}, "run_times": {"this_property": ["The learned potential PET-OMat, first guess at the structure, which DFT may not use (14 atoms): 9 s on 4 vCPUs (AMD EPYC).", "The learned potential PET-OMat, screening and relaxations of candidate slabs, 5 runs (at most 128 atoms): from 69 s (1 face) to 5.8 min (8 faces) on 16 vCPUs (AMD EPYC), summing to 13 min.", "r²SCAN+rVV10 single point, 18 runs: from 7 s (14 atoms, 36 k-points) to 7.5 min (168 atoms, 4 k-points, cell with vacuum) on 16 vCPUs, summing to 43 min.", "r²SCAN+rVV10 single point, 5 runs (14 atoms): from 17 s (36 k-points) to 35 s (96 k-points) on 4 vCPUs, summing to 2.2 min.", "r²SCAN+rVV10 relaxation in a fixed cell, 5 runs (cell with vacuum): from 48 s (42 atoms, 4 k-points, 9 steps) to 41 min (168 atoms, 2 k-points, 25 steps) on 16 vCPUs, summing to 57 min.", "r²SCAN+rVV10 single point with band energies (70 atoms, 12 k-points, bands at 12 k-points, cell with vacuum): 2.4 min on 16 vCPUs (AMD EPYC).", "r²SCAN+rVV10 single point with band energies (168 atoms, 4 k-points, bands at 10 k-points, cell with vacuum): 20 min on 32 vCPUs (Intel Xeon).", "r²SCAN+rVV10 single point with band energies, 2 runs (14 atoms, bands at 1 k-point): 11 s (16 k-points) and 14 s (3×3×3 k-mesh) on 4 vCPUs (Intel Xeon).", "HSE06 single point with band energies (14 atoms, 3×3×3 k-mesh, bands at 4 k-points): 43 s on 16 vCPUs (AMD EPYC).", "Together these used 42 vCPU-hours.", "These runs were for 8 cuts of its faces together."]}}